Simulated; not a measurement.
{"formula": "LaMg3Co", "space_group": "P2_1/m", "property": "plasma frequency and Fermi velocity", "method": {"name": "r²SCAN", "program": "The DFT code and BoltzTraP2 26.3.1", "known_error": "In our tests on 28 metals, its plasma frequencies missed the measured ones by 13% in the median and were mostly too high, most of all in the magnets Fe and FeSn, at 1.7 and 2.6 times the measured."}, "notes": ["BoltzTraP2 interpolated the bands from 5236 irreducible k-points. The sums over the Fermi surface are at 300 K, without spin–orbit coupling. The plasma frequency is Drude's, unscreened. All electrons are taken to have one mean free path λ, which isn't calculated. Correlations that make electrons heavier are left out.", "The remaining notes are on the crystal's structure and ground state.", "r²SCAN puts the magnetic metals Cr, Fe and Co too low in energy beside many of their compounds, so one that has been made can seem unstable, most of all where that element is among its competing phases."], "values": {"plasma_frequency_eV": 2.39, "rms_fermi_velocity_1e5_m_per_s": 3.18, "resistivity_times_mean_free_path_1e-16_ohm_m2": 29.5, "lowest_plasma_frequency_eV": 1.84, "highest_plasma_frequency_eV": 3.1, "resistivity_times_mean_free_path_along_best_axis_1e-16_ohm_m2": 18.5, "resistivity_times_mean_free_path_along_worst_axis_1e-16_ohm_m2": 46.1}, "structure": {"cell": {"a": 5.315, "b": 6.095, "c": 7.134, "beta": 103.77}, "sites": [["La", "2e", 0.0686, 0.25, 0.4117], ["Mg", "2e", 0.0283, 0.25, 0.8938], ["Mg", "4f", 0.4825, 0.5023, 0.2123], ["Co", "2e", 0.6967, 0.25, 0.5193]], "relaxed_in": "r²SCAN", "starting_structure": "a calculated one from the Alexandria database"}, "ground_state": {"method": "r²SCAN", "program": "dft", "energy_above_hull_meV_per_atom": 139, "magnetic_order": "none"}, "notes_on_the_results": {"notes": ["The plasma frequency is 3.10 eV at 21° from [10−1], 2.02 at 4° from [101] and 1.84 along b, with a root mean square of 2.39. On their own k-mesh, these sums have 0.48 states per eV and atom at the Fermi level.", "The resistivity times λ is 18.5 × 10⁻¹⁶ Ω m² at 19° from [10−1], 38.5 at 2° from [101] and 46.1 along b, with a harmonic mean of 29.5."]}, "run_times": {"this_property": ["r²SCAN single point with band energies, 11 runs (10 atoms, 192 k-points): from 9 s (bands at 105 k-points) to 46 s (bands at 1,745 k-points) on 16 vCPUs (AMD EPYC), summing to 5.0 min.", "BoltzTraP2, band interpolation and Boltzmann transport, 4 runs (10 atoms, 5 bands): from 3 s (105 irreducible k-points) to 19 s (1,880 irreducible k-points) on 4 vCPUs (AMD EPYC), summing to 30 s.", "BoltzTraP2, band interpolation and Boltzmann transport (10 atoms, 5 bands, 5,236 irreducible k-points): 71 s on 32 vCPUs (Intel Xeon).", "Together these used 2.0 vCPU-hours."]}}